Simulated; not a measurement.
{"property": "binding energies and charge levels of a defect pair", "host": "zinc-blende ZnS", "formula": "ZnS", "space_group": "F-43m", "defect": "a vacancy of S next to a vacancy of Zn", "symbol": "v_S–v_Zn", "method": "The defects' values and the gaps are calculated by DFT, and not measured. The main ones are the hybrid HSE06's, with r²SCAN's beside them where those were obtained. The program is the DFT code, a plane-wave PAW code, at 420 eV, with one mean-value k-point in each supercell. In every functional the cell is held at r²SCAN's lattice, and the host's sites and the distances between them are r²SCAN's. At each charge r²SCAN relaxed many starts in the small cell (sites, bonds made or broken, spins and random moves), and the best of those in the main cell. HSE06 then relaxed the best few at the charges that might be stable, with further starts where a carrier might settle on one atom. Charged cells have Kumagai and Oba's correction (Phys. Rev. B 89, 195205), by our own code, with the static permittivity. Band edges are the perfect crystal's in the same functional, a hybrid's from a coarse mesh plus r²SCAN's change to a fine one, and they aren't shifted to the measured gap. As a check of the size, r²SCAN's lowest structures were relaxed again in the large cell. There is no spin–orbit coupling, dispersion term or vibrational energy. Each run's spin is collinear and fixed. Open shells with no net spin were tried only on dangling bonds in a covalent crystal, or where some moments had turned over by themselves. Holes on separate anions were mostly tried only with parallel spins, so their net spin is undecided.", "known_error": "Against 60 measured levels of pairs, most of them in Si and none a deep one in an oxide, this method's HSE06 missed by 0.09 eV on average and by at most 0.42, so close levels or spins may be in the wrong order, and 14 of the 60 came out metastable or at or beyond a band's edge. Against 18 measured binding energies HSE06 missed by 0.21 eV on average and by at most 0.74, nearly always binding too strongly. Other functionals' values weren't checked against measurements. Levels in wide-gap oxides and nitrides are probably less sure, since they move with the share of exact exchange. The large cell moved about 95% of r²SCAN's levels and bindings by 0.09 eV or less, though it tends to move a layered host's further. Searching 61 defects again, with three times the random moves, found a lower state in HSE06 for 5 of them, by 0.2 to 0.5 eV, and at 7 of 183 stable charges.", "definitions": "The two parts are nearest neighbours of their kinds of site, and an interstitial lies beside its partner or on an atom beside it. A binding energy is the separate parts' energy less the pair's, so it's positive where they attract. At a fixed charge the parts share it in the cheapest way that their counted states allow, which may leave a hole (h⁺) or an electron (e⁻) to the crystal. At a given Fermi level each has its own stable charge, and electrons come and go at that level. A neutral defect is the lowest of its neutral state and its charged ones with their carriers given to the crystal, at the band's edge or self-trapped. Each charge has the lowest sites, shape and spin that were found for it, so a level may join states on unlike sites. Levels are thermodynamic. Stable charges, structures and unlabelled values are HSE06's. A level at or just beyond an edge is of a localised state, and may lie inside the real gap, above all where HSE06's is too narrow. Another functional's values are for the same charges, from its own valence band, and may lie outside its own gap. They're left out where no such state was obtained in it, or its lowest isn't counted. A state isn't counted if a carrier has over 30% of its weight spread on the far half of the atoms, so shallow, hydrogen-like levels are missing, and such a donor or acceptor shows as charged across the gap. Nor is one in which the host breaks down at an extreme charge, by joining its anions with more holes than the parts bring or by further atoms leaving their sites, though most that have a milder charge's shape do count, as do most pairs with v_O at +2. Such states weren't searched in full. A state's energy is its cell's less the perfect cell's, with its electrons exchanged at the valence band's top and no reservoir for its atoms. Its nearest atoms are in Å from its middle. An atom's moment is the spin in its share of the cell, which can be a neighbour's dangling bond's. A small v is a vacancy.", "notes_with_values_in_HSE06_unless_they_name_another_method": ["Some of these results are doubtful; see the notes after them."], "band_gap_eV": {"HSE06": 3.37, "r2SCAN": 2.7}, "binding_energies": {"at_fixed_charge": [{"reaction": "v_S(+2) + v_Zn(0) → v_S–v_Zn(+2)", "binding_eV": {"HSE06": 1.14}}, {"reaction": "v_S(+2) + v_Zn(-2) → v_S–v_Zn(0)", "binding_eV": {"HSE06": 2.42, "r2SCAN": 2.35, "r2SCAN_in_the_large_cell": 2.33}}, {"reaction": "v_S(0) + v_Zn(-2) → v_S–v_Zn(-2)", "binding_eV": {"HSE06": 1.0, "r2SCAN": 0.99, "r2SCAN_in_the_large_cell": 0.99}}], "by_fermi_level_in_HSE06": [{"fermi_level": "the valence band's top", "reaction": "v_S(+2) + v_Zn(+1) + e⁻ → v_S–v_Zn(+2)", "binding_eV": {"HSE06": 0.98}}, {"fermi_level": "mid-gap", "reaction": "v_S(0) + v_Zn(-2) → v_S–v_Zn(0) + 2 e⁻", "binding_eV": {"HSE06": 2.28}}, {"fermi_level": "the conduction band's bottom", "reaction": "v_S(-2) + v_Zn(-2) → v_S–v_Zn(-2) + 2 e⁻", "binding_eV": {"HSE06": 0.49}}], "between_neutral_defects_in_HSE06": {"binding_eV": {"HSE06": 3.79}, "with_their_carriers_in_the_crystal": []}}, "stable_charges_in_HSE06": [2, 0, -2], "charge_transition_levels": [{"transition": "(+2/0)", "above_valence_band_eV": {"HSE06": 0.3}, "below_conduction_band_in_HSE06_eV": 3.08}, {"transition": "(0/-2)", "above_valence_band_eV": {"HSE06": 2.33, "r2SCAN": 1.85, "r2SCAN_in_the_large_cell": 1.83}, "below_conduction_band_in_HSE06_eV": 1.05}], "levels_of_metastable_charges_between": [{"transition": "(+2/+1)", "above_valence_band_eV": {"HSE06": 0.4}, "below_conduction_band_in_HSE06_eV": 2.97}, {"transition": "(+1/0)", "above_valence_band_eV": {"HSE06": 0.19, "r2SCAN": 0.01}, "below_conduction_band_in_HSE06_eV": 3.18}, {"transition": "(0/-1)", "above_valence_band_eV": {"HSE06": 2.84, "r2SCAN": 2.35}, "below_conduction_band_in_HSE06_eV": 0.53}, {"transition": "(-1/-2)", "above_valence_band_eV": {"HSE06": 1.81, "r2SCAN": 1.34}, "below_conduction_band_in_HSE06_eV": 1.56}], "parts_alone": {"v_S": {"stable_charges_in_HSE06": [2, 0, -1, -2], "charge_transition_levels": [{"transition": "(+2/0)", "above_valence_band_eV": {"HSE06": 1.62, "r2SCAN": 1.17, "r2SCAN_in_the_large_cell": 1.16}, "below_conduction_band_in_HSE06_eV": 1.75}, {"transition": "(0/-1)", "above_valence_band_eV": {"HSE06": 3.1, "r2SCAN": 2.51, "r2SCAN_in_the_large_cell": 2.51}, "below_conduction_band_in_HSE06_eV": 0.27}, {"transition": "(-1/-2)", "above_valence_band_eV": {"HSE06": 3.14, "r2SCAN": 2.54, "r2SCAN_in_the_large_cell": 2.55}, "below_conduction_band_in_HSE06_eV": 0.24}], "levels_of_metastable_charges_between": [{"transition": "(+2/+1)", "above_valence_band_eV": {"HSE06": 2.04, "r2SCAN": 1.58, "r2SCAN_in_the_large_cell": 1.58}, "below_conduction_band_in_HSE06_eV": 1.34}, {"transition": "(+1/0)", "above_valence_band_eV": {"HSE06": 1.2, "r2SCAN": 0.76, "r2SCAN_in_the_large_cell": 0.75}, "below_conduction_band_in_HSE06_eV": 2.17}]}, "v_Zn": {"stable_charges_in_HSE06": [1, 0, -2], "charge_transition_levels": [{"transition": "(+1/0)", "above_valence_band_eV": {"HSE06": 0.16, "r2SCAN": -0.13, "r2SCAN_in_the_large_cell": -0.1}, "below_conduction_band_in_HSE06_eV": 3.22}, {"transition": "(0/-2)", "above_valence_band_eV": {"HSE06": 0.94, "r2SCAN": 0.44, "r2SCAN_in_the_large_cell": 0.42}, "below_conduction_band_in_HSE06_eV": 2.44}], "levels_of_metastable_charges_between": [{"transition": "(0/-1)", "above_valence_band_eV": {"HSE06": 1.0, "r2SCAN": 0.26, "r2SCAN_in_the_large_cell": 0.25}, "below_conduction_band_in_HSE06_eV": 2.38}, {"transition": "(-1/-2)", "above_valence_band_eV": {"HSE06": 0.87, "r2SCAN": 0.61, "r2SCAN_in_the_large_cell": 0.6}, "below_conduction_band_in_HSE06_eV": 2.5}]}}, "states": [{"method": "HSE06", "charge": 3, "stable_for_fermi_levels_eV": null, "net_spin_μB": 1, "structure": "A 4-fold site of S is empty. A 4-fold site of Zn is empty. The two empty sites are 2.33 Å apart. Of the host's other atoms, these have drawn together: S–S from 3.81 to 2.12 Å. Of the host's other atoms, these have drawn apart: S–Zn from 2.33 to 3.69 Å. Its largest moments, in μB, are 0.32 on S and 0.32 on S.", "energy_eV": {"HSE06": 4226.341}, "of_which_Kumagai_Oba_correction_eV": 0.765}, {"method": "HSE06", "charge": 2, "stable_for_fermi_levels_eV": [0.0, 0.3], "net_spin_μB": 0, "structure": "A 4-fold site of S is empty. A 4-fold site of Zn is empty. The two empty sites are 2.33 Å apart. Of the host's other atoms, these have drawn together: S–S from 3.81 to 2.11 Å. Of the host's other atoms, these have drawn apart: Zn–S from 2.33 to 3.56 Å and Zn–S from 2.33 to 3.55 Å.", "energy_eV": {"HSE06": 4225.603}, "of_which_Kumagai_Oba_correction_eV": 0.315, "nearest_atoms": ["S 2.12 -0.09 -1.39", "S 2.12 1.40 0.10", "S -0.63 1.93 -1.93", "Zn -2.38 -2.29 -1.00", "Zn -2.38 1.00 2.29", "Zn 1.00 -2.33 2.34"], "next_state_found": {"method": "HSE06", "higher_by_eV": {"HSE06": 0.3}, "net_spin_μB": 0, "structure": "A 4-fold site of S is empty. A 4-fold site of Zn is empty. The two empty sites are 2.33 Å apart. Of the host's other atoms, these have drawn together: S–S from 3.81 to 2.12 Å. Of the host's other atoms, these have drawn apart: S–Zn from 2.33 to 3.67 Å."}}, {"method": "HSE06", "charge": 1, "stable_for_fermi_levels_eV": null, "net_spin_μB": 1, "structure": "A 4-fold site of S is empty. A 4-fold site of Zn is empty. The two empty sites are 2.33 Å apart. Its largest moments, in μB, are 0.60 on S.", "energy_eV": {"HSE06": 4226.004}, "of_which_Kumagai_Oba_correction_eV": 0.019}, {"method": "HSE06", "charge": 0, "stable_for_fermi_levels_eV": [0.3, 2.33], "net_spin_μB": 0, "structure": "A 4-fold site of S is empty. A 4-fold site of Zn is empty. The two empty sites are 2.33 Å apart.", "energy_eV": {"HSE06": 4226.198}, "of_which_Kumagai_Oba_correction_eV": 0, "nearest_atoms": ["S 1.92 1.92 0.61", "S -0.61 1.92 -1.93", "S 1.92 -0.61 -1.92", "Zn -2.31 -2.31 -1.02", "Zn -2.31 1.02 2.31", "Zn 1.02 -2.31 2.31"]}, {"method": "HSE06", "charge": -1, "stable_for_fermi_levels_eV": null, "net_spin_μB": 1, "structure": "A 4-fold site of S is empty. A 4-fold site of Zn is empty. The two empty sites are 2.33 Å apart. Its largest moments, in μB, are 0.23 on Zn, 0.23 on Zn and 0.23 on Zn.", "energy_eV": {"HSE06": 4229.04}, "of_which_Kumagai_Oba_correction_eV": 0.249}, {"method": "HSE06", "charge": -2, "stable_for_fermi_levels_eV": [2.33, 3.37], "net_spin_μB": 0, "structure": "A 4-fold site of S is empty. A 4-fold site of Zn is empty. The two empty sites are 2.33 Å apart. Of the host's other atoms, these have drawn together: Zn–Zn from 3.81 to 2.86 Å, Zn–Zn from 3.81 to 2.85 Å and Zn–Zn from 3.81 to 2.85 Å.", "energy_eV": {"HSE06": 4230.854}, "of_which_Kumagai_Oba_correction_eV": 0.762, "nearest_atoms": ["Zn 0.27 -1.74 1.74", "Zn -1.74 -1.75 -0.27", "Zn -1.75 0.28 1.74", "S 1.95 1.95 0.59", "S -0.59 1.95 -1.95", "S 1.95 -0.59 -1.95"]}, {"method": "HSE06", "charge": -3, "stable_for_fermi_levels_eV": null, "net_spin_μB": 1, "structure": "A 4-fold site of Zn is empty. A 4-fold site of S is empty. The two empty sites are 2.33 Å apart. Of the host's other atoms, these have drawn together: Zn–Zn from 3.81 to 2.56 Å and Zn–Zn from 3.81 to 2.57 Å. Its largest moments, in μB, are 0.23 on Zn, 0.21 on Zn and 0.16 on Zn.", "energy_eV": {"HSE06": 4235.029}, "of_which_Kumagai_Oba_correction_eV": 1.555}], "search": {"charges_tried": [-4, -3, -2, -1, 0, 1, 2, 3, 4], "r2SCAN_relaxations_in_the_small_cell": 403, "r2SCAN_relaxations_in_the_main_cell": 51, "HSE06_relaxations": 17}, "host_crystal": {"lattice": "relaxed in r²SCAN", "primitive_cell_Å": ["2.6945 -2.6945 0.0000", "-2.6945 0.0000 -2.6945", "2.6945 2.6945 0.0000"], "atoms_Å": ["Zn 0.0000 0.0000 0.0000", "S 1.3472 -1.3472 -1.3472"], "static_permittivity_in_r2SCAN_xx_yy_zz": [8.5, 8.5, 8.5], "supercells": {"small": {"atoms": 64, "nearest_image_Å": 10.8}, "main": {"atoms": 216, "nearest_image_Å": 16.2, "matrix": [[-3, 0, 3], [-3, 0, -3], [-3, -6, -3]], "k_point": [0.23, -0.23, -0.25]}, "large": {"atoms": 512, "nearest_image_Å": 21.6}}}, "notes_on_the_results": {"notes_with_values_in_HSE06_unless_they_name_another_method": ["v_S–v_Zn(+2) has more bonds between the host's anions than at 0, so its further holes may be held by the rearranged host as much as by the defect.", "v_Zn(+1) has more bonds between the host's anions than at -2, so its further holes may be held by the rearranged host as much as by the defect."]}, "run_times": ["search of many r²SCAN relaxations, four at a time, in the small cell, 15 runs (62 to 63 atoms): 664 to 1,477 s each on 16 vCPUs (AMD EPYC).", "r²SCAN relaxation, in the main cell, 53 runs: 4 to 13 s each on one H100.", "HSE06 band edges, in the primitive cell (2 atoms): 10 s on 32 vCPUs (AMD EPYC).", "r²SCAN band edges, in the primitive cell, 2 runs (2 atoms): 5 to 21 s each on 32 vCPUs (AMD EPYC).", "HSE06 relaxation, in the main cell, 18 runs: 10 to 79 s each on one H100.", "r²SCAN relaxation, in the large cell, 4 runs: 10 to 16 s each on one H100."]}